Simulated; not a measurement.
{"formula": "Cd2TeSe", "space_group": "I-42d", "property": "point defect", "of": {"defect": "interstitial Se"}, "method": {"name": "r²SCAN+rVV10 supercell at one k-point, searched from several starting structures in PBEsol, corrected for its size, and set against HSE06's band edges", "program": "VASP 6.6.1, with our DFT code for the band edges and the permittivity, and pydefect 0.10.1 for the correction", "known_error": "This sort of defect wasn't checked systematically, but donors' levels deeper than 0.1 eV were 0.4 eV from measured ones on average, and anion vacancies' 0.6 eV; formation energies were 0.5 eV off for Schottky and Frenkel pairs, nearly all in halides, and a like calculation of neutral oxygen vacancies was 0.8 eV off."}, "notes": ["Charges from +2 to −2 were calculated, in a supercell of 48 atoms whose images lie 11.8 Å apart. There, at one mean-value k-point, away from Γ, VASP relaxed 17 defect structures with PBEsol, and then, with r²SCAN+rVV10, the best at each charge that the defect held. A relaxation stops, often at its first step in the second functional, once it is predicted to gain under 4 meV more in the first or 8 meV in the second, and that gain is counted. One that runs out of steps may have up to 50 meV left. The size correction (after Kumagai and Oba) uses a static permittivity of 10.3.", "Each charge's spin was chosen in PBEsol, at a k-point that splits degenerate levels, so a higher one may be the true one. Only its likeliest places were calculated, so a lower one may have been missed. Only the nearest neighbours are listed, so longer bonds may be left out.", "The remaining notes are on the crystal's structure and ground state.", "Without spin–orbit coupling, a narrow gap in r²SCAN+rVV10 of a compound of Sb, Te, Hg or Tl can be too wide as well as too narrow.", "With spin–orbit coupling a gap in r²SCAN+rVV10 is usually too narrow, so it needn't be nearer the real one than the gap without."], "caution": "Some of these results are doubtful; see the notes after them.", "structure": {"cell": {"a": 6.308, "c": 12.609}, "sites": [["Cd", "8d", 0.2721, 0.25, 0.125], ["Te", "4a", 0, 0, 0], ["Se", "4b", 0, 0, 0.5]], "relaxed_in": "r²SCAN+rVV10", "starting_structure": "a calculated one from the Alexandria database"}, "values": {"host_band_gap_eV": 1.47, "stable_charges": [2, 0], "further_charges_may_be_stable": true, "transition_levels": [{"charges": "+2/0", "above_valence_band_eV": 0.23, "below_conduction_band_eV": 1.24}], "formation_energy_with_fermi_level_at_valence_band_top_eV": {"+2": 1.29, "+1": 1.55, "0": 1.75, "-1": 4.12}, "formation_energy_with_fermi_level_in_mid_gap_eV": 1.75, "growth_for_these_energies": {"favours_the_defect": "most", "chemical_potentials_from_elements_at_0_K_eV": {"Se": -0.42}, "in_equilibrium_with": ["the phases into which the crystal would decompose, in its place", "elemental Te", "solid CdSe from the Materials Project"]}, "opposite_growth": {"chemical_potentials_from_elements_at_0_K_eV": {"Se": -1.45}, "in_equilibrium_with": ["the phases into which the crystal would decompose, in its place", "elemental Cd", "solid CdTe from the Materials Project"], "adds_to_formation_energy_eV": 1.03}, "capture_of_a_carrier": {"charge_before": 2, "captures": "electron", "zero_phonon_line_eV": 1.21, "relaxation_energy_eV": 0.6, "mean_phonon_energy_meV": null, "huang_rhys_factor": null, "classical_barrier_to_nonradiative_capture_eV": null, "emission_peak_if_radiative_eV": 0.6, "emission_width_at_300_K_eV": 0.42}}, "ground_state": {"method": "r²SCAN+rVV10", "program": "our DFT code", "energy_above_hull_meV_per_atom": 7, "magnetic_order": "none"}, "notes_on_the_results": {"notes": ["Aligned by the mean electrostatic potential, HSE06's valence-band top lies 0.23 eV below r²SCAN+rVV10's, and its conduction-band bottom 0.21 eV above r²SCAN+rVV10's, whose gap is 1.02 eV with the supercell's settings. These values leave out spin–orbit coupling, which narrows the ground state's gap by 0.19 eV. Unless it is said below, a deep level stays put while those edges move, so its depth changes by that edge's shift.", "The level (+2/0) takes more than one electron at once, but there the charge +1 lies 0.03 eV higher, so near that a negative U isn't shown.", "At a charge of 0, it has 1 Se at 2.43 Å and 2 Cd at 2.61 to 2.67 Å, and one Se atom has moved 1.4 Å away from it. At a charge of +2, it has 2 Te at 2.61 Å and 1 Cd at 2.69 Å, and one Cd atom has moved 1.3 Å away from it.", "These energies put the crystal 7 meV per atom above its competing phases of other formulas, which is within the functional's error, so it is taken as level with them, which narrows the chemical potentials' range or fixes them. From its element at 0 K, whatever else that would form, it costs 0.42 eV less.", "At a charge of +2 the defect can capture an electron from the conduction-band bottom, which frees 1.21 eV. The atoms then rearrange, by 66.5 amu^½ Å in mass-weighted distance, and give 0.60 eV to phonons, so the emission peaks at 0.60 eV. Of that relaxation, 0.08 eV is the correction for the cell's size, mostly for the ions' polarisation beyond it. The motion and its forces are only those within the cell. An atom moves by 1.5 Å or more, so that distance is too long if a like site lies nearer. By the forces that set off that motion, the phonons' mean energy is 13 meV, and so the Huang–Rhys factor is 47. That makes the band 0.21 eV wide at half its height in the cold, and 0.42 eV at 300 K. The two states' parabolas cross 0.15 eV up, which is the classical barrier to capture without light. Any error in HSE06's gap passes into these energies. This capture is at the level (+2/+1), 0.26 eV above the valence-band top and 1.21 eV below the conduction-band bottom. That isn't among the levels above, since the state at a charge of +1 misses being stable by 0.03 eV where it comes nearest. In that state, with one unpaired electron and 61% of the atoms' spin on two Se, it has 1 Se at 2.37 Å and 2 Cd at 2.65 to 2.82 Å, and one Se atom has moved 1.1 Å away from it. One pair of parabolas doesn't describe so long a move, so the phonons' energy, the Huang–Rhys factor and the barrier can't be trusted. In our tests in GaN, this method's emission peaks were 0.15 to 0.9 eV too low.", "That near the valence-band top, and at so high a charge, (+2/0) may not lie in the gap at all, given the error of the correction for the cell's size.", "With the Fermi level at the valence-band top, the formation energy is 5.78 eV at a charge of −2. By these runs that charge is never stable, and in a larger cell the defect may not keep it."]}, "run_times": {"this_property": ["Our DFT code, r²SCAN single point, 2 runs (8 atoms): 8 s (36 k-points) and 12 s (147 k-points) on 4 vCPUs (AMD EPYC).", "Our DFT code, r²SCAN single point with band energies, 3 runs (8 atoms): from 8 s (75 k-points, bands at 4 k-points) to 13 s (36 k-points, bands at 39 k-points) on 4 vCPUs (AMD EPYC), summing to 30 s.", "Our DFT code, HSE06 single point (8 atoms, 75 k-points): 37 s on 16 vCPUs (AMD EPYC).", "Our DFT code, r²SCAN DFPT Γ-point phonons, permittivity and Born charges with their ground state (8 atoms, 5×5×5 k-mesh, 7×7×7 k-mesh for the density and further k-points of its own for the field's response): 2.1 min on 16 vCPUs (AMD EPYC).", "pydefect, finite-size charge corrections, 17 runs: 2 to 3 s each on 4 vCPUs, summing to 38 s.", "Its runs, timed or not, include those on the perfect crystal, and any on an element, but not those behind its hull of competing phases."]}}